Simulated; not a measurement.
{"formula": "MgSb2Te4", "space_group": "R-3m", "property": "dielectric response", "method": {"name": "r²SCAN perturbation theory for the field, and r²SCAN+rVV10 finite displacements for the vibrations, at 0 K", "program": "dft", "known_error": "In our tests against measurements, in r²SCAN, electronic permittivities of main-group and closed-shell compounds were typically 4% too high (65 crystals), and static ones over 40 were from 6 to 130% too high, the largest worst (8, mostly measured at room temperature)."}, "notes": ["In our tests on crystals that have gaps under 1.5 eV and no Pb or Bi, the electronic permittivity was up to 40% off.", "The indices and the reflectance, at normal incidence, hold well below the gap and above the vibrations, and the polarisability is by Clausius and Mossotti's relation. A single permittivity is a mean over directions, and the single index and the reflectance follow from the mean electronic permittivity. The principal indices are listed lowest first, and the birefringence is their spread.", "Tensors have x along a and y in the plane of a and b, and a Born tensor is that of the atom at its site's listed position, with a row for each direction of the field. An element's sites are numbered in the structure's order.", "The listed frequencies are harmonic, at Γ and transverse, with each degenerate set given once. Stability away from Γ wasn't calculated.", "The remaining notes are on the crystal's structure and ground state.", "The ground state's two gaps alone don't show whether spin–orbit coupling has inverted the bands.", "Without spin–orbit coupling, a narrow gap in r²SCAN+rVV10 of a compound of Sb, Te, Hg or Tl can be too wide as well as too narrow.", "With spin–orbit coupling a gap in r²SCAN+rVV10 is usually too narrow, unless the bands are inverted, so it needn't be nearer the real one than the gap without."], "caution": "Some of these results are doubtful; see the notes after them.", "structure": {"cell": {"a": 4.28, "c": 41.26}, "sites": [["Mg", "3a", 0, 0, 0], ["Sb", "6c", 0, 0, 0.4224], ["Te", "6c", 0, 0, 0.1295], ["Te", "6c", 0, 0, 0.2936]], "relaxed_in": "r²SCAN+rVV10", "starting_structure": "a calculated one from the Alexandria database"}, "values": {"static_permittivity": 72.2, "electronic_permittivity": 19.9, "ionic_permittivity": 52.2, "refractive_index": 4.47, "principal_refractive_indices": [3.905, 4.72, 4.72], "birefringence": 0.815, "reflectance_below_the_gap": 0.402, "electronic_polarisability_Å3_per_formula_unit": 45.0, "static_permittivity_tensor": [[96.4, 0, 0], [0, 96.4, 0], [0, 0, 23.6]], "electronic_permittivity_tensor": [[22.3, 0, 0], [0, 22.3, 0], [0, 0, 15.2]], "born_charges_e": [{"site": "Mg", "mean": 3.97, "tensor": [[3.9, 0, 0], [0, 3.9, 0], [0, 0, 4.12]]}, {"site": "Sb", "mean": 5.37, "tensor": [[6.95, 0, 0], [0, 6.95, 0], [0, 0, 2.2]]}, {"site": "Te1", "mean": -2.83, "tensor": [[-3.93, 0, 0], [0, -3.93, 0], [0, 0, -0.64]]}, {"site": "Te2", "mean": -4.52, "tensor": [[-4.97, 0, 0], [0, -4.97, 0], [0, 0, -3.62]]}], "infrared_active_frequencies_cm-1": [59, 90, 99, 160, 180, 221], "permittivity_that_each_adds": [35.8, 0.94, 11.5, 1.03, 2.15, 0.82], "other_optical_frequencies_cm-1": [33, 53, 72, 114, 119, 175], "highest_polar_longitudinal_frequency_cm-1": 242}, "ground_state": {"method": "r²SCAN+rVV10", "program": "dft", "energy_above_hull_meV_per_atom": 14, "magnetic_order": "none"}, "notes_on_the_results": {"notes": ["The least direct gap is only 0.61 eV in r²SCAN+rVV10, whose gaps are usually too narrow, so the electronic permittivity and the figures that grow with it may be too large. In our tests r²SCAN's ε∞ was 7% above measurement in GaAs, but 29% in Cu₂O, whose band edge has d states.", "Of the 52.2 that the ions add to the mean permittivity, 35.8 comes from the vibration at 59 cm⁻¹ (kinetic energy 53% Te and 46% Sb) and 11.5 from that at 99 cm⁻¹ (71% Te and 20% Sb). The polar vibrations' mean frequency, weighted by what each adds and taken over inverse squares, is 67 cm⁻¹.", "The lowest optical vibration's kinetic energy is 51% Sb and 49% Te, and the highest one's 86% Mg and 10% Sb.", "Spin–orbit coupling may invert the bands, and these values, which leave it out, could then be far off.", "The structure's symmetry forbids piezoelectricity."]}, "run_times": {"this_property": ["r²SCAN+rVV10 finite-difference Γ-point phonons with their ground state (7 atoms, 196 k-points): 34 s on 16 vCPUs (AMD EPYC).", "r²SCAN DFPT permittivity and Born charges with their ground state (7 atoms, 196 k-points, further k-points of its own for the field's response): 38 s on 16 vCPUs (AMD EPYC).", "Together these used 19 vCPU-minutes."]}}